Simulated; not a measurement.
{"formula": "Cs3Co2F9", "space_group": "C2/c", "property": "phonon spectrum", "method": {"name": "harmonic phonons by finite displacements in r²SCAN+U", "program": "The DFT code for the forces and phonopy 4.13 for the interpolation, with our own scripts for the force constants and sums", "known_error": "In our tests of r²SCAN on magnetic insulators, mostly with a U, the highest optical frequency at Γ, without any longitudinal shift, was typically 1% from the measured one and at worst 35% (17 crystals), and the entropy, which lacks the spins' part, up to 22% too low (4)."}, "notes": ["The force constants are from frozen waves at 6 distinct wavevectors, on a superlattice that is at least 15 Å across.", "The LO–TO splitting is from Born charges and ε∞ found by perturbation theory with PBEsol+U, on the crystal as relaxed in PBEsol+U, with a U of 3.32 eV on Co, so the longitudinal modes and the highest frequency are less sure than the rest.", "The optical frequencies at Γ are without the shift of the longitudinal modes.", "The sums over the modes are given whether or not the crystal survives to each temperature, and leave out anharmonicity, thermal expansion and the spins' part.", "An instability between the calculated wavevectors could be missed, as could a weak one to a uniform strain.", "The Debye temperature is that of a Debye spectrum with the same mean frequency, and can lie far from the usual one, which rests on the sound waves.", "The dispersion's lines are in the reciprocal axes of the conventional cell, and run from Γ up to the wave that doubles the primitive cell. A point with * is interpolated, which is least sure for the lowest branches, and can make a real mode imaginary. At ζ = 0 the longitudinal modes have their shift for that direction.", "Wavevectors q are in the reciprocal axes of the conventional cell.", "The remaining notes are on the crystal's structure and ground state.", "In our tests on five chlorides and bromides, the gap in r²SCAN with a U was up to 1.5 eV too narrow. We have tested no fluoride, whose gap may be several eV too narrow.", "r²SCAN+U can choose the wrong magnetic order, or give one to a crystal that really has none.", "With a U, an order of the d orbitals can distort a crystal far more than it really does."], "caution": "Some of these results are doubtful; see the notes after them.", "values": {"has_imaginary_modes": false, "highest_frequency_cm-1": 569, "optical_frequencies_at_gamma_cm-1": [41, 44, 46, 49, 53, 54, 54, 56, 60, 62, 62, 63, 67, 72, 74, 77, 78, 87, 90, 92, 96, 98, 98, 99, 101, 102, 106, 135, 140, 143, 143, 144, 144, 149, 151, 170, 171, 174, 179, 184, 188, 193, 194, 196, 201, 206, 206, 207, 213, 217, 255, 266, 268, 269, 270, 278, 283, 293, 293, 295, 301, 310, 310, 349, 350, 366, 381, 433, 434, 483, 484, 494, 497, 498, 498, 503, 510, 533, 533, 560, 563], "highest_longitudinal_frequency_at_gamma_cm-1": 568, "frequencies_at_zone_boundary_cm-1": {"q = (0, 0, 1/2)": [30, 30, 33, 33, 43, 43, 50, 50, 52, 52, 60, 60, 62, 62, 65, 65, 67, 67, 76, 76, 92, 92, 96, 96, 100, 100, 103, 103, 105, 105, 140, 140, 141, 141, 144, 144, 147, 147, 176, 176, 179, 179, 182, 182, 195, 195, 198, 198, 207, 207, 210, 210, 239, 239, 266, 266, 276, 276, 278, 278, 290, 290, 301, 301, 314, 314, 349, 349, 383, 383, 434, 434, 483, 483, 489, 489, 500, 500, 527, 527, 546, 546, 561, 561], "q = (1/2, 1/2, 0)": [30, 31, 32, 34, 42, 45, 49, 51, 54, 54, 61, 61, 62, 63, 64, 65, 65, 69, 73, 76, 90, 93, 96, 98, 99, 101, 102, 103, 105, 107, 141, 141, 142, 142, 144, 145, 145, 145, 176, 176, 177, 178, 182, 182, 192, 193, 197, 200, 207, 209, 209, 214, 237, 238, 268, 269, 273, 273, 277, 279, 292, 293, 299, 300, 311, 311, 351, 353, 383, 384, 433, 434, 484, 485, 490, 492, 498, 501, 518, 528, 537, 541, 562, 565], "q = (1/2, 1/2, 1/2)": [33, 36, 39, 40, 42, 43, 45, 48, 52, 52, 58, 61, 61, 62, 63, 67, 71, 72, 74, 83, 90, 90, 95, 96, 98, 99, 101, 103, 103, 106, 135, 139, 141, 142, 144, 145, 147, 149, 171, 173, 175, 184, 185, 189, 193, 196, 198, 199, 206, 208, 209, 213, 217, 256, 265, 266, 270, 272, 272, 284, 293, 294, 297, 298, 308, 319, 350, 351, 372, 402, 431, 436, 479, 486, 489, 495, 499, 501, 504, 534, 540, 552, 561, 562], "q = (1, 0, 0)": [34, 40, 40, 40, 41, 42, 44, 46, 50, 52, 58, 60, 61, 63, 63, 68, 68, 72, 73, 87, 91, 93, 94, 95, 98, 100, 101, 102, 103, 106, 137, 138, 142, 143, 144, 145, 146, 149, 170, 172, 175, 183, 187, 188, 192, 194, 197, 198, 206, 211, 212, 213, 217, 256, 264, 268, 270, 270, 284, 285, 290, 290, 294, 301, 306, 311, 351, 358, 371, 400, 431, 435, 481, 487, 487, 497, 499, 500, 513, 532, 534, 537, 562, 569], "q = (1, 0, 1/2)": [39, 39, 41, 41, 48, 48, 52, 52, 54, 54, 59, 59, 60, 60, 61, 61, 64, 64, 85, 85, 88, 88, 93, 93, 98, 98, 102, 102, 106, 106, 138, 138, 141, 141, 144, 144, 145, 145, 179, 179, 180, 180, 182, 182, 195, 195, 196, 196, 207, 207, 212, 212, 236, 236, 264, 264, 274, 274, 279, 279, 289, 289, 297, 297, 313, 313, 352, 352, 387, 387, 436, 436, 482, 482, 485, 485, 514, 514, 521, 521, 537, 537, 563, 563]}, "dispersion_cm-1": {"(ζ, 0, 0)": {"ζ = 0": [0, 0, 0, 41, 44, 46, 51, 54, 54, 54, 56, 60, 62, 62, 63, 67, 72, 77, 78, 78, 87, 90, 96, 97, 98, 99, 101, 102, 104, 107, 135, 140, 143, 144, 144, 146, 149, 151, 169, 171, 174, 179, 184, 188, 193, 195, 196, 201, 205, 206, 209, 213, 233, 255, 266, 268, 269, 272, 278, 283, 293, 294, 295, 301, 310, 311, 349, 350, 381, 396, 433, 434, 483, 484, 496, 497, 498, 503, 510, 518, 533, 549, 560, 563], "ζ = 1/2*": [21, 23, 35, 40, 44, 45, 48, 49, 53, 53, 58, 58, 62, 63, 65, 65, 70, 70, 79, 83, 90, 91, 96, 96, 98, 99, 100, 102, 103, 105, 140, 141, 141, 142, 143, 144, 145, 146, 175, 177, 178, 179, 182, 182, 192, 193, 197, 199, 206, 209, 211, 214, 236, 242, 268, 270, 273, 273, 279, 279, 291, 292, 296, 300, 310, 311, 351, 353, 377, 398, 432, 435, 483, 485, 491, 492, 497, 506, 515, 524, 533, 544, 562, 564], "ζ = 1": [34, 40, 40, 40, 41, 42, 44, 46, 50, 52, 58, 60, 61, 63, 63, 68, 68, 72, 73, 87, 91, 93, 94, 95, 98, 100, 101, 102, 103, 106, 137, 138, 142, 143, 144, 145, 146, 149, 170, 172, 175, 183, 187, 188, 192, 194, 197, 198, 206, 211, 212, 213, 217, 256, 264, 268, 270, 270, 284, 285, 290, 290, 294, 301, 306, 311, 351, 358, 371, 400, 431, 435, 481, 487, 487, 497, 499, 500, 513, 532, 534, 537, 562, 569]}, "(0, ζ, 0)": {"ζ = 0": [0, 0, 0, 41, 44, 46, 49, 53, 54, 54, 56, 60, 62, 62, 63, 67, 72, 74, 77, 78, 87, 90, 92, 96, 98, 99, 101, 102, 106, 126, 135, 140, 143, 143, 144, 144, 150, 153, 169, 171, 174, 179, 184, 188, 193, 195, 196, 201, 206, 207, 207, 216, 217, 255, 267, 268, 269, 270, 278, 283, 293, 293, 301, 302, 310, 310, 350, 354, 366, 381, 433, 434, 483, 484, 494, 497, 498, 503, 509, 533, 533, 538, 560, 568], "ζ = 1/2*": [22, 24, 39, 41, 42, 45, 47, 50, 52, 54, 57, 59, 61, 64, 64, 66, 70, 72, 73, 75, 90, 92, 93, 98, 99, 99, 102, 102, 107, 118, 136, 140, 142, 143, 144, 145, 149, 150, 170, 172, 173, 181, 186, 188, 192, 195, 197, 199, 206, 208, 210, 215, 217, 255, 266, 268, 270, 271, 278, 284, 290, 292, 300, 301, 308, 311, 351, 356, 369, 390, 432, 434, 483, 485, 486, 497, 497, 503, 515, 532, 535, 536, 561, 569], "ζ = 1": [34, 40, 40, 40, 41, 42, 44, 46, 50, 52, 58, 60, 61, 63, 63, 68, 68, 72, 73, 87, 91, 93, 94, 95, 98, 100, 101, 102, 103, 106, 137, 138, 142, 143, 144, 145, 146, 149, 170, 172, 175, 183, 187, 188, 192, 194, 197, 198, 206, 211, 212, 213, 217, 256, 264, 268, 270, 270, 284, 285, 290, 290, 294, 301, 306, 311, 351, 358, 371, 400, 431, 435, 481, 487, 487, 497, 499, 500, 513, 532, 534, 537, 562, 569]}, "(0, 0, ζ)": {"ζ = 0": [0, 0, 0, 41, 44, 46, 49, 54, 54, 54, 56, 60, 62, 62, 63, 67, 72, 76, 77, 78, 87, 90, 96, 97, 98, 99, 101, 102, 106, 110, 135, 140, 143, 144, 144, 149, 150, 151, 169, 171, 174, 180, 184, 188, 193, 195, 196, 201, 205, 206, 210, 213, 229, 255, 266, 268, 269, 275, 278, 283, 293, 293, 295, 301, 310, 312, 349, 350, 379, 381, 433, 434, 483, 484, 495, 497, 498, 503, 510, 527, 533, 555, 560, 563], "ζ = 1/4*": [16, 17, 29, 39, 44, 45, 46, 49, 53, 55, 57, 59, 62, 64, 65, 67, 70, 74, 76, 76, 90, 91, 96, 98, 99, 100, 100, 101, 106, 109, 137, 141, 142, 142, 144, 146, 148, 149, 172, 174, 176, 179, 183, 186, 193, 196, 197, 200, 205, 206, 211, 212, 231, 248, 267, 267, 271, 276, 277, 281, 291, 292, 298, 302, 312, 313, 349, 350, 380, 382, 433, 434, 483, 484, 488, 493, 499, 502, 522, 527, 535, 553, 560, 563], "ζ = 1/2": [30, 30, 33, 33, 43, 43, 50, 50, 52, 52, 60, 60, 62, 62, 65, 65, 67, 67, 76, 76, 92, 92, 96, 96, 100, 100, 103, 103, 105, 105, 140, 140, 141, 141, 144, 144, 147, 147, 176, 176, 179, 179, 182, 182, 195, 195, 198, 198, 207, 207, 210, 210, 239, 239, 266, 266, 276, 276, 278, 278, 290, 290, 301, 301, 314, 314, 349, 349, 383, 383, 434, 434, 483, 483, 489, 489, 500, 500, 527, 527, 546, 546, 561, 561]}}, "density_of_states": {"bin_width_cm-1": 40, "percent_of_modes": [4, 19, 13, 10, 12, 6, 7, 8, 2, 2, 3, 0, 8, 4, 2]}, "mean_frequency_cm-1": 219, "mean_frequency_by_element_cm-1": {"Cs": 62, "Co": 261, "F": 261}, "debye_temperature_of_the_mean_frequency_K": 420, "widest_gap_cm-1": 43, "branch_groups": [{"branches": 30, "range_cm-1": [0, 126], "kinetic_energy_percent": {"Cs": 59, "F": 28, "Co": 13}}, {"branches": 8, "range_cm-1": [135, 154], "kinetic_energy_percent": {"F": 94}}, {"branches": 16, "range_cm-1": [169, 256], "kinetic_energy_percent": {"F": 87, "Co": 13}}, {"branches": 12, "range_cm-1": [264, 319], "kinetic_energy_percent": {"F": 85, "Co": 14}}, {"branches": 2, "range_cm-1": [349, 358], "kinetic_energy_percent": {"F": 94}}, {"branches": 2, "range_cm-1": [366, 419], "kinetic_energy_percent": {"F": 73, "Co": 27}}, {"branches": 2, "range_cm-1": [431, 436], "kinetic_energy_percent": {"F": 87, "Co": 13}}, {"branches": 12, "range_cm-1": [479, 569], "kinetic_energy_percent": {"F": 75, "Co": 25}}], "zero_point_energy_meV_per_atom": 40.7, "vibrational_free_energy_meV_per_atom": {"50 K": 40, "100 K": 35, "200 K": 16, "298 K": -13, "600 K": -143, "1000 K": -373}, "vibrational_entropy_J_per_K_mol_atoms": {"50 K": 5.2, "100 K": 12.5, "200 K": 24.2, "298 K": 32.5, "600 K": 48.8, "1000 K": 61.3}, "isochoric_heat_capacity_J_per_K_mol_atoms": {"50 K": 7.7, "100 K": 13.7, "200 K": 19.7, "298 K": 22.1, "600 K": 24.1, "1000 K": 24.6}, "isochoric_specific_heat_at_298_K_J_per_g_K": 0.449, "mean_on_site_force_constant_N_per_m": {"Cs": 36, "Co": 341, "F": 100}, "rms_displacement_along_one_axis_at_298_K_Å": {"Cs": 0.149, "Co": 0.123, "F": 0.149}, "rms_displacement_along_one_axis_at_0_K_Å": {"Cs": 0.048, "Co": 0.046, "F": 0.071}, "rms_displacement_by_axis_at_298_K_Å": {"Cs": {"a": 0.161, "b": 0.138, "c": 0.15}, "Co": {"a": 0.127, "b": 0.116, "c": 0.125}, "F": {"a": 0.152, "b": 0.146, "c": 0.15}}}, "structure": {"cell": {"a": 11.609, "b": 10.949, "c": 7.966, "beta": 94.43}, "sites": [["Cs", "4e", 0, 0.0874, 0.25], ["Cs", "8f", 0.1721, 0.4239, 0.0945], ["Co", "8f", 0.0969, 0.2516, 0.653], ["F", "4e", 0, 0.6116, 0.25], ["F", "8f", 0.0655, 0.1826, 0.8812], ["F", "8f", 0.0751, 0.3208, 0.4441], ["F", "8f", 0.1596, 0.1022, 0.5867], ["F", "8f", 0.2298, 0.3173, 0.7543]], "relaxed_in": "r²SCAN+U (U = 2.3 eV on Co)", "starting_structure": "a calculated one from the Alexandria database"}, "ground_state": {"method": "r²SCAN+U", "program": "dft", "energy_above_hull_meV_per_atom": 10, "magnetic_order": "ferromagnetic", "kind_of_order_is_decided_in_this_method": false}, "notes_on_the_results": {"notes": ["The zone's boundary is listed only where a wave doubles the cell. The softest mode there has 72% of its kinetic energy on Cs, 16% on F and 12% on Co. Cs moves furthest.", "The forces are those of its calculated ferromagnetic order at 0 K.", "Its d or f orbitals are ordered, and how its modes split depends on which of their states the search found.", "The remaining notes are on the crystal's structure and ground state.", "The crystal's relaxation began in space group R-3c with 28 atoms in the primitive cell, and didn't keep that symmetry.", "The magnetic order is undecided, since the lowest states are too close to rank with confidence."]}, "run_times": {"this_property": ["r²SCAN+U single point, 194 runs (spin-polarised): from 41 s (28 atoms, 4×4×4 k-mesh) to 7.7 min (56 atoms, 32 k-points) on 16 vCPUs, summing to 9.2 h.", "PBEsol+U single point, 2 runs (28 atoms, 24 k-points, spin-polarised): 67 to 80 s each on 4 vCPUs (Intel Xeon).", "PBEsol+U search for the lowest filling of the orbitals (28 atoms, 9 k-points, spin-polarised, light settings): 15 min on 4 vCPUs (Intel Xeon).", "PBEsol+U relaxation, 2 runs (28 atoms, spin-polarised): 55 s (24 k-points, 9 steps) and 66 s (96 k-points, 2 steps) on 16 vCPUs (Intel Xeon).", "PBEsol+U single point with band energies, 2 runs (28 atoms, 96 k-points, spin-polarised): 55 s (bands at 25 k-points) and 67 s (bands at 55 k-points) on 16 vCPUs (Intel Xeon).", "PBEsol+U DFPT permittivity and Born charges with their ground state (28 atoms, 32 k-points, further k-points of its own for the field's response, spin-polarised): 17 min on 16 vCPUs (Intel Xeon).", "phonopy, phonon spectrum and thermal properties from given force constants (28 atoms): 8 s on 4 vCPUs (AMD EPYC).", "phonopy, phonon density of states from given force constants (28 atoms): 4 s on 4 vCPUs (AMD EPYC).", "phonopy, phonon dispersion from given force constants (28 atoms): 2 s on 4 vCPUs (Intel Xeon).", "Together these used 154 vCPU-hours."]}}